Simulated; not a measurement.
{"formula": "CsNaThO3", "space_group": "P2_1/m", "property": "refractive index and optical absorption", "method": {"name": "r²SCAN by independent particles, moved to HSE06's gap, without excitons, local fields, phonons or spin–orbit coupling", "program": "dft", "known_error": "In our tests on 54 crystals with direct gaps over 1.2 eV, it missed the refractive index measured below the gap by 3% on average, while Abbe numbers were about a quarter too high, and absorption near the edge was often only half the measured."}, "notes": ["The remaining notes are on the crystal's structure and ground state.", "The gap in r²SCAN is typically 20 to 30% too narrow, by our tests.", "With spin–orbit coupling a gap in r²SCAN is usually too narrow, so it needn't be nearer the real one than the gap without."], "caution": "Some of these results are doubtful; see the notes after them.", "values": {"refractive_index_at_long_wavelengths": 1.76, "electronic_permittivity": 3.09, "refractive_index_at_589_nm": 1.79, "refractive_index_at_589_nm_by_polarisation": {"at 26° from c": 1.75, "at 44° from a": 1.79, "along b": 1.82}, "birefringence_at_long_wavelengths": 0.07, "birefringence_at_589_nm": 0.074, "abbe_number": 36, "onset_of_direct_absorption_at_1_per_μm_eV": 4.93, "onset_above_band_gap_eV": 0.63, "onset_of_direct_absorption_at_10_per_μm_eV": 5.37, "direct_absorption_at_589_nm_per_μm": 0, "efficiency_of_an_ideal_solar_cell_0.5_μm_thick_by_direct_absorption_percent": 0.0}, "structure": {"cell": {"a": 7.368, "b": 3.763, "c": 9.802, "beta": 108.21}, "sites": [["Cs", "2e", 0.1348, 0.25, 0.1943], ["Na", "2e", 0.8462, 0.25, 0.4514], ["Th", "2e", 0.373, 0.25, 0.8299], ["O", "2e", 0.0819, 0.25, 0.6706], ["O", "2e", 0.5517, 0.25, 0.2766], ["O", "2e", 0.6724, 0.25, 0.0236]], "relaxed_in": "r²SCAN", "starting_structure": "a calculated one from the Alexandria database"}, "ground_state": {"method": "r²SCAN", "program": "dft", "energy_above_hull_meV_per_atom": 64, "magnetic_order": "none"}, "notes_on_the_results": {"notes": ["Every transition is moved up by 0.90 eV, which makes the least direct gap 4.34 eV, as in HSE06. The band gap in HSE06 is 4.30 eV, and without phonons nothing is absorbed between the two.", "The transition across r²SCAN's least direct gap, at Γ, is forbidden or nearly so: its Kane energy 2|p|²/m is under 0.01 eV. The first transition at that point whose mean Kane energy is 1 eV or more lies 0.88 eV higher.", "Direct absorption that is under 1 per μm, but can still matter in a thick piece, begins at the least direct gap of 4.34 eV.", "Some polarisation reaches 1 per μm at 4.72 eV, and at 5.16 eV all of them do, a spread of 0.44 eV. The first polarisation lies at 53° from c and the last at 21° from c, 73° apart.", "Up to 11 eV, the mean ε₂, smoothed by 0.1 eV, has a peak of 3.8 at 8.3 eV.", "Spin–orbit coupling, which is left out, narrows the least direct gap by 0.26 eV, and may move the onsets by as much.", "The onsets share the error of HSE06's gap. In our tests on crystals other than halides to which it gave 4 to 6 eV, HSE06 missed 14 measured band gaps by 0.4 eV on average, nearly always too narrow, and 28 edges of absorption by as much, either way."]}, "run_times": {"this_property": ["HSE06 single point with band energies (12 atoms, 30 k-points, bands at 6 k-points): 23 s on 16 vCPUs (Intel Xeon).", "r²SCAN single point with independent-particle optics (12 atoms, 60 k-points, 30-point k-mesh for the optics, 122 bands, k·p interpolation between the k-points): 93 s on 4 vCPUs (Intel Xeon).", "r²SCAN single point with independent-particle optics (12 atoms, 60 k-points, 1 k-point for the optics, 47 empty bands): 31 s on 4 vCPUs (Intel Xeon).", "Together these used 14 vCPU-minutes."]}}